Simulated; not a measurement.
{"formula": "Y3C", "space_group": "Immm", "property": "surface energy and work function", "of": {"face": "(0 1 3)", "termination": "half a plane of Y, with Y at 0.16 Å and C at 1.51 Å beneath it as cut"}, "method": {"name": "r²SCAN+rVV10 on a slab", "program": "dft", "known_error": "In our r²SCAN tests on four faces of Fe and Ni, work functions were 0.25 to 1.0 eV too low, and Fe's mean surface energy matched measurement; other magnets' are untested."}, "notes": ["The slab was started in the crystal's magnetic order, and no other was tried at the face.", "The surface stress is rough: in our test on one face of a metal, it went from 0.8 to 1.9 N/m with the mesh and the thickness.", "Layers, chains or molecules can stay where the learned potential left them, with forces under the limit, so the outer atoms' moves are unsure.", "The cut leaves half of one plane on each side, and a face that ends in a whole plane can have very different values.", "The cut breaks 11.7 Y–Y (3.52 Å) and 2.9 Y–C (2.51 Å) bonds per nm², for the two new faces together.", "The slab is bare and stoichiometric. A learned potential (PET-OMat) chose its cut and starting positions, from which r²SCAN+rVV10 relaxed it, with its middle held. A reconstruction may have been missed, and no other thickness was tried.", "The remaining notes are on the crystal's structure and ground state.", "r²SCAN+rVV10 can give a metal moments that are too large, or that the real one lacks, and can choose the wrong order."], "caution": "Some of these results are doubtful; see the notes after them.", "structure": {"cell": {"a": 3.63, "b": 5.02, "c": 11.316}, "sites": [["Y", "2a", 0, 0, 0], ["Y", "4i", 0, 0, 0.3515], ["C", "2d", 0.5, 0, 0.5]], "relaxed_in": "r²SCAN+rVV10", "starting_structure": "a calculated one from the Alexandria database", "slab": {"atoms": 32, "thickness_A": 12.1, "surface_cell": {"a": 3.63, "b": 18.84, "gamma": 90.0}}}, "values": {"surface_energy_J_per_m2": 1.27, "work_function_eV": 3.02, "tensile_surface_stress_averaged_over_directions_N_per_m": 0.7, "outer_atoms_move_out_from_slab_middle_A": {"Y": -0.23}}, "ground_state": {"method": "r²SCAN+rVV10", "program": "dft", "energy_above_hull_meV_per_atom": 51, "magnetic_order": "antiferromagnetic"}, "notes_on_the_results": {"notes": ["The final run, on a finer mesh than the relaxation's, leaves forces of up to 0.10 eV/Å, so the moves are rough.", "Another cut of this face gives 1.24 J/m²."]}, "run_times": {"this_property": ["The learned potential PET-OMat, first guess at the structure, which DFT may not use (8 atoms): 8 s on 4 vCPUs (AMD EPYC).", "The learned potential PET-OMat, screening and relaxations of candidate slabs, 3 runs (at most 96 atoms): from 40 s (1 face) to 4.4 min (14 faces) on 16 vCPUs (AMD EPYC), summing to 6.2 min.", "r²SCAN+rVV10 relaxation in a fixed cell (8 atoms, 80 k-points, spin-polarised, cell with vacuum, 5 steps): 72 s on 4 vCPUs (Intel Xeon 6975P-C).", "r²SCAN+rVV10 relaxation in a fixed cell, 4 runs (spin-polarised, cell with vacuum, 5 steps): from 1.9 min (24 atoms, 30 k-points) to 11 min (32 atoms, 20 k-points) on 16 vCPUs, summing to 20 min.", "r²SCAN+rVV10 single point (8 atoms, 165 k-points, spin-polarised, cell with vacuum): 1.9 min on 4 vCPUs (Intel Xeon 6975P-C).", "r²SCAN+rVV10 single point, 7 runs (spin-polarised): from 17 s (8 atoms, 1,125 k-points) to 12 min (32 atoms, 45 k-points, cell with vacuum) on 16 vCPUs, summing to 28 min.", "Together these used 15 vCPU-hours.", "These runs were for 5 cuts of its faces together."]}}